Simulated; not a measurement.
{"material": "Pd(001) on TaN-ended Ta₂N(−12−11) (ε-Fe₂N structure)", "family": "metal films on ceramics with which they would react", "design": {"metal": "Pd(001)", "substrate": "Ta2N(-12-11):TaN"}, "interface": "Pd(001) on TaN-ended Ta₂N(−12−11) (ε-Fe₂N structure)", "metal_structure": "fcc", "model": "A clean film on a clean face, at 0 K. It is strained to a common cell with at least six of its atoms to a layer, and never to a smaller one or a multiple of that, even where the two lattices match, so it usually meets the face at many different sites. The work of adhesion is the work to part them, or twice the metal's surface energy if that is less. The contact angle follows from it by the Young–Dupré equation.", "method": "r²SCAN+rVV10 with PAW at 450 eV, in the DFT code. The learned potential PET-MAD searched for the face's reconstruction and the film's placing, and DFT relaxed the lowest that it found, with the ceramic's lower half held and the film's outer layers rigid. There is no dipole correction. Each material's crystal and surface energy, and an insulator's band edges, were calculated once beforehand, and aren't among this design's timed runs.", "check_against_measurements": {"summary": "This method failed its check. On 45 pairs that would react, changes in the work of adhesion were 1.3 J/m² from those of liquid drops, mostly read at second hand, where 0.45 was allowed and predicting none gives 0.94. Under half of the large changes had the right sign. The drops' works were divided by 0.78, for temperature. A real drop lies on the products of its reaction, while this film lies on the unreacted crystal. The angle was not scored, and the height and any barrier are unchecked.", "properties": {}}, "warnings": ["This face's ending names its highest atoms, or an ionic crystal's highest cation, which needn't make up its whole outer plane.", "To fit the cell, the film is strained by over 7% in one direction, far more than a thick film would hold. The work to part is that strained film's, while the metal's surface energy, which sets the contact angle and caps the work of adhesion, is the unstrained one."], "work_of_adhesion_J_per_m2": 4.2, "work_to_part_J_per_m2": 4.61, "work_to_part_before_sides_relax_J_per_m2": 5.2, "work_to_part_by_PET_MAD_J_per_m2": 4.15, "given_back_as_sides_relax_J_per_m2": {"film": 0.17, "ceramic": 0.42}, "contact_angle_degrees": 0, "metal_surface_energy_J_per_m2": 2.1, "ceramic_surface_energy_mean_of_both_faces_J_per_m2": 2.78, "first_layer_above_highest_ceramic_atom_angstrom": 1.91, "first_layer_to_nearest_ceramic_atom": {"Pd–Ta": {"least_angstrom": 2.54, "mean_angstrom": 2.64, "film_atoms": 13, "film_atoms_near_the_least": 12, "near_means_within_angstrom": 0.35}, "Pd–N": {"least_angstrom": 2.2, "mean_angstrom": 3.03, "film_atoms": 13, "film_atoms_near_the_least": 4, "near_means_within_angstrom": 0.35}}, "in_the_top_angstrom_of_a_cell_of_the_bare_face": "2 N and 6 Ta", "area_angstrom2": 102.1, "film_principal_strains": [0.0712, -0.0316], "angle_as_laid_between_film_shortest_in_plane_bond_and_face_shortest_repeat_degrees": 24.0, "k_mesh": [3, 2, 1], "crystals": ["Ta₂N is indexed in P-31m, with a = 5.279 Å, c = 4.921 Å, as DFT relaxed it. It started from the Materials Project's entry mp-1079438, which PET-MAD relaxed first."], "structure_relaxed_by_PET_MAD": {"cell_angstrom": [[5.792, 7.075, 0.0], [-8.641, 7.075, 0.0], [0.0, 0.0, 26.991]], "elements": ["Ta", "Ta", "Ta", "Ta", "Ta", "Ta", "N", "N", "N", "N", "Ta", "Ta", "Ta", "Ta", "Ta", "Ta", "N", "N", "Ta", "Ta", "Ta", "Ta", "Ta", "Ta", "N", "N", "N", "N", "Ta", "Ta", "Ta", "Ta", "Ta", "Ta", "N", "N", "Ta", "Ta", "Ta", "Ta", "Ta", "Ta", "N", "N", "N", "N", "Ta", "Ta", "Ta", "Ta", "Ta", "Ta", "N", "N", "Ta", "Ta", "Ta", "Ta", "Ta", "Ta", "N", "N", "N", "N", "Ta", "Ta", "Ta", "Ta", "Ta", "Ta", "N", "N", "Pd", "Pd", "Pd", "Pd", "Pd", "Pd", "Pd", "Pd", "Pd", "Pd", "Pd", "Pd", "Pd", "Pd", "Pd", "Pd", "Pd", "Pd", "Pd", "Pd", "Pd", "Pd", "Pd", "Pd", "Pd", "Pd", "Pd", "Pd", "Pd", "Pd", "Pd", "Pd", "Pd", "Pd", "Pd", "Pd", "Pd", "Pd", "Pd", "Pd", "Pd", "Pd", "Pd", "Pd", "Pd", "Pd", "Pd", "Pd", "Pd", "Pd", "Pd", "Pd"], "positions_angstrom": [[-6.71, 5.599, 13.643], [0.533, 5.534, 13.608], [-1.468, 3.254, 13.613], [-2.716, 10.271, 13.644], [2.411, 7.862, 13.691], [-4.846, 7.991, 13.648], [-1.573, 5.305, 13.372], [-2.992, 12.356, 13.43], [0.339, 7.588, 13.379], [-6.91, 7.668, 13.413], [0.11, 9.688, 13.358], [1.421, 2.677, 13.334], [-3.781, 5.104, 13.398], [3.526, 4.999, 13.355], [-0.42, 0.318, 13.32], [-1.81, 7.368, 13.199], [-1.893, 1.564, 12.35], [-3.292, 8.644, 12.348], [-3.382, 2.783, 11.364], [-4.806, 9.849, 11.371], [-1.48, 5.137, 11.242], [-2.89, 12.209, 11.272], [0.498, 7.503, 11.255], [-6.753, 7.519, 11.26], [0.278, 9.644, 11.173], [1.686, 2.57, 11.161], [-3.617, 4.916, 11.193], [3.618, 4.912, 11.169], [-3.809, 7.057, 10.982], [3.424, 7.052, 10.988], [-1.86, 9.398, 10.965], [-0.457, 2.311, 10.969], [-5.738, 4.692, 11.008], [1.491, 4.689, 10.983], [-7.202, 5.902, 9.954], [0.016, 5.898, 9.945], [-0.046, 0.038, 8.975], [-1.471, 7.113, 8.975], [0.46, 9.472, 8.974], [1.884, 2.397, 8.974], [-3.403, 4.754, 8.974], [3.814, 4.754, 8.974], [-3.608, 6.893, 8.788], [3.608, 6.893, 8.788], [-1.678, 9.251, 8.788], [-0.253, 2.177, 8.788], [-1.838, 11.378, 8.619], [-0.414, 4.303, 8.619], [-5.725, 6.631, 8.619], [1.492, 6.631, 8.619], [-2.381, 1.95, 8.574], [-3.805, 9.024, 8.574], [1.892, 10.266, 7.622], [-5.324, 10.266, 7.622], [-5.412, 4.431, 6.736], [1.805, 4.431, 6.736], [-3.42, 6.739, 6.606], [3.796, 6.739, 6.606], [-1.487, 9.098, 6.606], [-0.062, 2.023, 6.606], [-1.685, 11.241, 6.297], [-0.261, 4.166, 6.297], [-5.561, 6.509, 6.298], [1.656, 6.509, 6.298], [1.37, 8.58, 6.499], [-5.846, 8.58, 6.499], [-2.348, 4.039, 6.504], [-3.772, 11.113, 6.504], [-7.742, 6.339, 6.347], [-0.525, 6.339, 6.347], [5.266, 7.505, 5.5], [-1.951, 7.505, 5.5], [-2.958, 18.384, 15.767], [-4.118, 15.767, 15.633], [-5.3, 13.286, 15.67], [-0.405, 17.763, 15.493], [-5.296, 19.748, 15.682], [-6.524, 17.085, 15.375], [-7.776, 14.222, 15.813], [-7.815, 20.542, 15.665], [-9.049, 18.032, 15.619], [-4.369, 22.528, 15.613], [-1.593, 14.818, 15.641], [-11.531, 19.158, 15.722], [-6.84, 23.45, 15.715], [-1.218, 19.395, 17.65], [-2.318, 16.621, 17.64], [-3.462, 13.974, 17.638], [-4.595, 11.241, 17.662], [-3.68, 20.476, 17.695], [-4.795, 17.719, 17.599], [-5.91, 15.122, 17.62], [-6.105, 21.566, 17.621], [-7.208, 18.795, 17.615], [-8.339, 16.19, 17.599], [-8.54, 22.648, 17.633], [-9.654, 19.941, 17.617], [-10.787, 17.248, 17.631], [-3.006, 18.582, 19.546], [-4.124, 15.86, 19.546], [-5.241, 13.139, 19.546], [-0.567, 17.493, 19.546], [-5.446, 19.67, 19.546], [-6.564, 16.949, 19.546], [-7.681, 14.228, 19.546], [-7.886, 20.758, 19.546], [-9.003, 18.037, 19.546], [-4.328, 22.391, 19.546], [-1.684, 14.772, 19.546], [-11.443, 19.126, 19.546], [-6.768, 23.479, 19.546], [-1.228, 19.398, 21.491], [-2.345, 16.677, 21.491], [-3.463, 13.956, 21.491], [-4.58, 11.235, 21.491], [-3.667, 20.486, 21.491], [-4.785, 17.765, 21.491], [-5.902, 15.044, 21.491], [-6.107, 21.575, 21.491], [-7.225, 18.854, 21.491], [-8.342, 16.133, 21.491], [-8.547, 22.663, 21.491], [-9.664, 19.942, 21.491], [-10.782, 17.221, 21.491]]}, "structure_relaxed_by_DFT": {"cell_angstrom": [[5.792, 7.075, 0.0], [-8.641, 7.075, 0.0], [0.0, 0.0, 26.991]], "elements": ["Ta", "Ta", "Ta", "Ta", "Ta", "Ta", "N", "N", "N", "N", "Ta", "Ta", "Ta", "Ta", "Ta", "Ta", "N", "N", "Ta", "Ta", "Ta", "Ta", "Ta", "Ta", "N", "N", "N", "N", "Ta", "Ta", "Ta", "Ta", "Ta", "Ta", "N", "N", "Ta", "Ta", "Ta", "Ta", "Ta", "Ta", "N", "N", "N", "N", "Ta", "Ta", "Ta", "Ta", "Ta", "Ta", "N", "N", "Ta", "Ta", "Ta", "Ta", "Ta", "Ta", "N", "N", "N", "N", "Ta", "Ta", "Ta", "Ta", "Ta", "Ta", "N", "N", "Pd", "Pd", "Pd", "Pd", "Pd", "Pd", "Pd", "Pd", "Pd", "Pd", "Pd", "Pd", "Pd", "Pd", "Pd", "Pd", "Pd", "Pd", "Pd", "Pd", "Pd", "Pd", "Pd", "Pd", "Pd", "Pd", "Pd", "Pd", "Pd", "Pd", "Pd", "Pd", "Pd", "Pd", "Pd", "Pd", "Pd", "Pd", "Pd", "Pd", "Pd", "Pd", "Pd", "Pd", "Pd", "Pd", "Pd", "Pd", "Pd", "Pd", "Pd", "Pd"], "positions_angstrom": [[-6.696, 5.606, 13.587], [0.539, 5.539, 13.587], [-1.501, 3.247, 13.586], [-2.69, 10.283, 13.607], [2.418, 7.862, 13.653], [-4.874, 8.054, 13.653], [-1.596, 5.309, 13.382], [-3.0, 12.36, 13.41], [0.319, 7.588, 13.374], [-6.953, 7.669, 13.402], [0.125, 9.679, 13.325], [1.411, 2.676, 13.293], [-3.8, 5.04, 13.349], [3.517, 4.986, 13.327], [-0.422, 0.295, 13.27], [-1.814, 7.353, 13.162], [-1.895, 1.561, 12.33], [-3.304, 8.638, 12.355], [-3.396, 2.781, 11.313], [-4.81, 9.851, 11.327], [-1.471, 5.143, 11.227], [-2.884, 12.215, 11.241], [0.486, 7.492, 11.234], [-6.758, 7.508, 11.236], [0.269, 9.642, 11.171], [1.689, 2.572, 11.163], [-3.618, 4.914, 11.181], [3.611, 4.909, 11.17], [-3.841, 7.06, 10.964], [3.401, 7.053, 10.966], [-1.873, 9.418, 10.952], [-0.472, 2.338, 10.95], [-5.734, 4.686, 10.968], [1.496, 4.686, 10.944], [-7.191, 5.892, 9.946], [0.026, 5.886, 9.942], [-0.046, 0.038, 8.975], [-1.471, 7.113, 8.975], [0.46, 9.472, 8.974], [1.884, 2.397, 8.974], [-3.403, 4.754, 8.974], [3.814, 4.754, 8.974], [-3.608, 6.893, 8.788], [3.608, 6.893, 8.788], [-1.678, 9.251, 8.788], [-0.253, 2.177, 8.788], [-1.838, 11.378, 8.619], [-0.414, 4.303, 8.619], [-5.725, 6.631, 8.619], [1.492, 6.631, 8.619], [-2.381, 1.95, 8.574], [-3.805, 9.024, 8.574], [1.892, 10.266, 7.622], [-5.324, 10.266, 7.622], [-5.412, 4.431, 6.736], [1.805, 4.431, 6.736], [-3.42, 6.739, 6.606], [3.796, 6.739, 6.606], [-1.487, 9.098, 6.606], [-0.062, 2.023, 6.606], [-1.685, 11.241, 6.297], [-0.261, 4.166, 6.297], [-5.561, 6.509, 6.298], [1.656, 6.509, 6.298], [1.37, 8.58, 6.499], [-5.846, 8.58, 6.499], [-2.348, 4.039, 6.504], [-3.772, 11.113, 6.504], [-7.742, 6.339, 6.347], [-0.525, 6.339, 6.347], [5.266, 7.505, 5.5], [-1.951, 7.505, 5.5], [-2.903, 18.313, 15.649], [-4.133, 15.751, 15.545], [-5.292, 13.296, 15.613], [-0.352, 17.772, 15.405], [-5.225, 19.758, 15.54], [-6.518, 17.101, 15.305], [-7.759, 14.29, 15.728], [-7.776, 20.531, 15.568], [-9.0, 18.073, 15.541], [-4.366, 22.582, 15.519], [-1.547, 14.897, 15.559], [-11.478, 19.219, 15.623], [-6.797, 23.493, 15.67], [-1.204, 19.422, 17.53], [-2.3, 16.625, 17.565], [-3.436, 14.0, 17.552], [-4.569, 11.269, 17.569], [-3.653, 20.486, 17.596], [-4.764, 17.756, 17.504], [-5.895, 15.154, 17.54], [-6.074, 21.57, 17.504], [-7.174, 18.819, 17.528], [-8.329, 16.211, 17.521], [-8.512, 22.681, 17.541], [-9.632, 19.981, 17.526], [-10.754, 17.297, 17.543], [-2.982, 18.606, 19.436], [-4.099, 15.885, 19.436], [-5.217, 13.164, 19.436], [-0.542, 17.518, 19.436], [-5.421, 19.694, 19.436], [-6.539, 16.973, 19.436], [-7.656, 14.252, 19.436], [-7.861, 20.783, 19.436], [-8.978, 18.062, 19.436], [-4.304, 22.415, 19.436], [-1.66, 14.796, 19.436], [-11.418, 19.15, 19.436], [-6.743, 23.504, 19.436], [-1.203, 19.422, 21.382], [-2.32, 16.701, 21.382], [-3.438, 13.98, 21.382], [-4.556, 11.259, 21.382], [-3.643, 20.511, 21.382], [-4.76, 17.79, 21.382], [-5.878, 15.069, 21.382], [-6.082, 21.599, 21.382], [-7.2, 18.878, 21.382], [-8.317, 16.157, 21.382], [-8.522, 22.687, 21.382], [-9.64, 19.966, 21.382], [-10.757, 17.245, 21.382]]}, "work_of_adhesion_is_capped": "The calculated work to part is larger than the metal's own work of cohesion, so the work of adhesion is the latter. The work to part is the interface's, and a margin of under about 0.1 J/m² doesn't settle which would break first.", "notes_on_the_results": {"warnings": ["By PET-MAD's energies of known phases, these two would react, by 0.24 eV an atom. This is their contact before any new phase has grown."]}, "run_times": ["search of a film's placings with PET-MAD (124 atoms): 84 s on 16 vCPUs (AMD EPYC).", "r²SCAN+rVV10 relaxation of a slab, 5 runs (52 to 124 atoms): 59 to 427 s each on 16 vCPUs (AMD EPYC, Intel Xeon)."]}